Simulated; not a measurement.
{"formula": "CsO2", "space_group": "I4/mmm", "property": "relaxed structure and ground state", "method": {"name": "PBEsol", "program": "dft", "in_general": "The crystal is relaxed with density functional theory in a plane-wave PAW code, using PBEsol, a GGA functional, with spin. DFT starts from a learned potential's guess (PET-MAD or PET-OMat) where that lies near the starting structure, and from the starting structure too where the guess goes far. A few collinear magnetic orders are tried wherever a moment survives, and the relaxation keeps the starting symmetry unless such an order lowers it. All this is at 0 K, for perfectly ordered crystals, without zero-point energy, spin–orbit coupling, a Hubbard U or long-range dispersion forces.", "caveats": ["The ground state's runs didn't search the filling of the open d or f shell, so a state of lower energy, perhaps with a gap, may have been missed."]}, "structure": {"cell": {"a": 4.322, "c": 7.168}, "sites": [["Cs", "2a", 0, 0, 0], ["O", "4e", 0, 0, 0.4075]], "relaxed_in": "PBEsol", "starting_structure": "a calculated one from the Materials Project", "before_relaxation": {"space_group": "I4/mmm", "cell": {"a": 4.366, "c": 7.254}, "sites": [["Cs", "2a", 0, 0, 0], ["O", "4e", 0, 0, 0.4077]]}}, "values": {"volume_Å3_per_atom": 22.32, "density_g_per_cm3": 4.09, "formation_energy_eV_per_atom": -0.915, "band_gap_eV": 0.0, "magnetic_order": "ferromagnetic", "net_spin_moment_μB_per_formula_unit": 1.0, "largest_atomic_spin_moment_μB": 0.31}, "notes_on_the_results": {"notes": ["Relaxed CsO₂: space group I4/mmm, 3 atoms in the primitive cell, 22.32 Å³ per atom, 4.09 g/cm³", "Neighbours: Cs has 10 O (2 at 2.92 and 8 at 3.13 Å). O has 1 O at 1.33 Å and 5 Cs (1 at 2.92 and 4 at 3.13 Å).", "Formation energy: −0.915 eV per atom, from bcc Cs (space group Im-3m) and O₂ molecules.", "Magnetism: ferromagnetic, with a net moment of 1.00 μB per formula unit (μ₀M = 0.174 T). The moments within atomic spheres, whose radii are about 0.4 of each atom's shortest bond and so grow with it, are O 0.31 μB.", "This is the lowest state found from six collinear starts. On the structure relaxed from parallel spins, rougher runs with fewer k-points give the states these energies in meV per O, by the share of O–O pairs that are opposed: parallel, 0; half at 3.80 Å, half at 4.32 Å and half at 7.27 Å, +18.8; parallel with other moments on O, +27; all at 3.80 Å, none at 4.32 Å and none at 7.27 Å, +46. With each relaxed and with the full k-points, the best other state lies 9.6 meV per O higher. The list leaves out further states, from +57 up.", "Band gap (PBEsol): none, so it is a metal. The density of states at the Fermi level, averaged over about 0.1 eV, is 1.13 per eV per atom. Its spin polarisation is 100%, in favour of the minority spin. It is a half-metal: the majority spin has a gap of 4.21 eV, with the Fermi level 0.77 eV above the gap's lower edge. But its O₂ or O₃ groups have unpaired electrons, which PBEsol spreads into a band. The superoxides of K, Rb and Cs are really insulators (Kováčik et al., 2012, arXiv:1206.1423), and this crystal may well be one too."]}, "run_times": {"this_calculation": ["PBEsol single point, 7 runs: from 1 s (3 atoms, 256 k-points, light settings) to 17 s (6 atoms, 128 k-points, spin-polarised, light settings) on 4 vCPUs (Intel Xeon), summing to 39 s.", "PBEsol single point, 2 runs (spin-polarised): 6 s (12 atoms, 128 k-points, light settings) and 28 s (6 atoms, 1,728 k-points) on 16 vCPUs (AMD EPYC).", "PBEsol relaxation (3 atoms, 600 k-points, spin-polarised, 5 steps): 19 s on 4 vCPUs (Intel Xeon).", "PBEsol relaxation, 4 runs (spin-polarised): from 5 s (6 atoms, 288 k-points, 2 steps) to 28 s (3 atoms, 3,456 k-points, 4 steps) on 16 vCPUs (AMD EPYC), summing to 55 s.", "PBEsol single point with band energies, 3 runs (3 atoms, 3,456 k-points, spin-polarised): from 26 s (bands at 17 k-points) to 29 s (bands at 307 k-points) on 4 vCPUs (Intel Xeon), summing to 82 s.", "Together these used 33 vCPU-minutes."]}}